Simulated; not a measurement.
{"formula": "Ru4AuAl5", "space_group": "P4/mmm", "property": "plasma frequency and Fermi velocity", "method": {"name": "r²SCAN", "program": "The DFT code and BoltzTraP2 26.3.1", "known_error": "In our tests on 28 metals, its plasma frequencies missed the measured ones by 13% in the median and were mostly too high, most of all in the magnets Fe and FeSn, at 1.7 and 2.6 times the measured."}, "notes": ["BoltzTraP2 interpolated the bands from 952 irreducible k-points. The sums over the Fermi surface are at 300 K, without spin–orbit coupling. The plasma frequency is Drude's, unscreened. All electrons are taken to have one mean free path λ, which isn't calculated. Correlations that make electrons heavier are left out."], "values": {"plasma_frequency_eV": 5.65, "rms_fermi_velocity_1e5_m_per_s": 5.58, "resistivity_times_mean_free_path_1e-16_ohm_m2": 10.4, "lowest_plasma_frequency_eV": 4.31, "highest_plasma_frequency_eV": 6.21, "resistivity_times_mean_free_path_along_best_axis_1e-16_ohm_m2": 8.26, "resistivity_times_mean_free_path_along_worst_axis_1e-16_ohm_m2": 21.0}, "structure": {"cell": {"a": 3.04, "c": 14.864}, "sites": [["Ru", "2g", 0, 0, 0.2009], ["Ru", "2g", 0, 0, 0.4008], ["Au", "1a", 0, 0, 0], ["Al", "1d", 0.5, 0.5, 0.5], ["Al", "2h", 0.5, 0.5, 0.1161], ["Al", "2h", 0.5, 0.5, 0.3044]], "relaxed_in": "r²SCAN", "starting_structure": "a calculated one from the Alexandria database"}, "ground_state": {"method": "r²SCAN", "program": "dft", "energy_above_hull_meV_per_atom": 39, "magnetic_order": "none"}, "notes_on_the_results": {"notes": ["The plasma frequency is 6.21 eV in the ab plane and 4.31 along c, with a root mean square of 5.65. On their own k-mesh, these sums have 0.54 states per eV and atom at the Fermi level.", "The resistivity times λ is 8.26 × 10⁻¹⁶ Ω m² in the ab plane and 21.0 along c, with a harmonic mean of 10.4."]}, "run_times": {"this_property": ["r²SCAN single point with band energies (10 atoms, 324 k-points, bands at 70 k-points): 16 s on 4 vCPUs (AMD EPYC).", "r²SCAN single point with band energies, 6 runs (10 atoms, 324 k-points): from 8 s (bands at 387 k-points) to 17 s (bands at 952 k-points) on 16 vCPUs (AMD EPYC), summing to 68 s.", "BoltzTraP2, band interpolation and Boltzmann transport, 4 runs (10 atoms, 9 bands): from 7 s (70 irreducible k-points) to 15 s (952 irreducible k-points) on 4 vCPUs (AMD EPYC), summing to 47 s.", "Together these used 22 vCPU-minutes."]}}